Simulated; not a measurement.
{"formula": "EuGaTeO6", "space_group": "P312", "property": "magnetic ground state among collinear orders", "method": {"name": "r²SCAN", "program": "dft", "known_error": "On compounds whose moments are Eu's in our tests, it told rightly whether a magnet has a net moment or is an antiferromagnet in 40 of 65, gave a net moment to 25 of the 51 antiferromagnets, and gave moments to all 6 that have no magnetic order. Its competing phases and elements may have used any of our builds. Put on one zero, their energies agreed within 0.13 meV per atom in nine of ten, but about one magnetic run in fifty ended in another state."}, "notes": ["The moments are spins alone, and a site's is that within a sphere whose radius is about 0.4 of its atom's shortest bond.", "The values with spin–orbit coupling rest on a further run, with no atom moved and the spins started along c. All the others leave it out.", "r²SCAN puts Eu's filled 4f levels too high, which narrows the gap of a compound of divalent Eu or closes it, and its volume can be 5% too small. It also binds trivalent Eu too weakly, by about 0.6 eV for each Eu atom beyond its usual error, in our test against measurement.", "Beside the open 4f shell of trivalent Ce, Eu or Yb, the gap in r²SCAN usually opens at the 4f levels, and was 4 to 8 times too narrow in our tests on five oxides."], "caution": "Some of these results are doubtful; see the notes after them.", "structure": {"cell": {"a": 5.122, "c": 5.02}, "sites": [["Eu", "1a", 0, 0, 0], ["Ga", "1d", "1/3", "2/3", 0.5], ["Te", "1f", "2/3", "1/3", 0.5], ["O", "6l", 0.3704, 0.0081, 0.7149]], "relaxed_in": "r²SCAN", "starting_structure": "a calculated one, made by putting other elements into a structure from the Materials Project or the Crystallography Open Database and relaxing it with the learned potential PET-OMat"}, "values": {"magnetic_order": "ferromagnetic", "kind_of_order_is_decided_in_this_method": true, "net_moment_μB_per_formula_unit": 6.0, "magnetisation_T": 0.61, "site_moments_μB": {"Eu": 5.98}, "with_spin_orbit": {"sizes_of_spin_moments_μB": {"Eu": 5.94}, "net_spin_moment_μB_per_formula_unit": 5.98}, "without_it_on_the_same_k_points": {"sizes_of_spin_moments_μB": {"Eu": 5.98}, "net_spin_moment_μB_per_formula_unit": 6.0}, "list_of_orders_from_another_structure_or_filling": [{"order": "parallel spins", "energy_meV_per_magnetic_atom": 0}, {"order": "spins opposed in all of the Eu–Eu pairs at 5.02 Å, none at 5.10 Å and all at 5.13 Å", "energy_meV_per_magnetic_atom": 1.1}, {"order": "spins opposed in none of the Eu–Eu pairs at 5.02 Å, all at 5.10 Å and half at 5.13 Å", "energy_meV_per_magnetic_atom": 1.8}, {"order": "spins opposed in none of the Eu–Eu pairs at 5.02 Å, none at 5.10 Å and all at 5.13 Å", "energy_meV_per_magnetic_atom": 1.8}]}, "ground_state": {"method": "r²SCAN", "program": "dft", "energy_above_hull_meV_per_atom": 0}, "notes_on_the_results": {"notes": ["By their coarse meshes of k-points, the list's energies can be several meV off.", "The runs in the list of orders had another structure, spin state or filling of the orbitals than the ground state, so their energies don't measure the coupling of its spins.", "Its Eu has a moment of about 6 μB, which marks it as trivalent, or nearly so. The real trivalent ion has no moment in its ground state, since its orbital moment, which is left out here, cancels its spin. r²SCAN also puts its one empty majority-spin 4f level at or just above the Fermi level, which closes any real gap or makes it far too narrow.", "This is the lowest state found from 12 collinear starts. The list's distances and energies, per Eu, are from rougher runs with fewer k-points, on one structure close to the final one. With the two compared states relaxed and with the full k-points, the best other state lies 1.1 meV per Eu higher. The list leaves out further states, from +2.0 up.", "Parallel spins gain 168 meV per Eu on leaving the crystal's symmetry, under which the electrons share a degenerate level's orbitals equally. That comes from filling some of those orbitals rather than others, together with the distortion, and mostly from the filling if the atoms hardly move.", "Spin–orbit coupling, which the search of orders leaves out, splits an f shell's levels by itself, so the real crystal may gain nothing by distorting.", "A distortion to a lower symmetry strains the crystal by up to 0.7% and shifts atoms by up to 0.01 Å, which is averaged out in the structure that is given."]}}